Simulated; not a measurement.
{"what": "The passage of one Cs atom through monolayer 1H-MoS₂ with two neighbouring S vacancies in the upper face.", "series": ["Metals through monolayer 1H-MoS₂ with two neighbouring S vacancies in the upper face (the metal changes)", "Cs through openings in monolayer 1H-MoS₂ (the opening changes)"], "method": "Plane-wave PAW DFT in our DFT code, with a smooth cutoff about 450 eV, Gaussian smearing of 0.01 eV, a dipole correction and a search for lower electronic states at each minimum and top. Structures, and every value that names no other method, are from r²SCAN+rVV10 on Γ alone, at its own lattice constant. The values of HSE06+rVV10, rev-vdW-DF2, RPBE are single points at those structures, and not their own minima or saddles. HSE06's rVV10 has our DFT code's own fitted damping. RPBE has no dispersion. Each value under energies includes the change that r²SCAN+rVV10 gave on a Γ-centred 3×3 k-mesh. The periodic cell is neutral, with one guest, and the sheet free-standing, with no substrate, metal film or field. Energies are static, with no zero-point or thermal terms, and with collinear spin and no spin–orbit coupling.", "search": "The learned potential PET-MAD-S 1.6 proposed the structures: it dropped the atom on up to ten spots of each face (or of one, where they're alike) and put it at 16 random places in the sheet, all within 2.3 Å of the defect's middle, and relaxed 8 ways through, of which 3 had their minima relaxed in DFT. The minima and tops given here were then relaxed in r²SCAN+rVV10, with every atom free and the cell fixed, the tops by a climbing elastic band. The atom was also dropped into the widest channel in r²SCAN+rVV10 itself. The path is the lowest over all those hops, which may be joined through copies by symmetry. Hops that looked far lower than the highest weren't climbed. No path was tried on which the atom stays behind in place of one of the sheet's, so a lower route may exist.", "lab_check": "The barriers are unchecked, as we found no measured one for a metal's passage through a known opening. Against related measurements, mostly on supported sheets or bulk crystals, r²SCAN+rVV10 missed two of our marks. Taking a top under the free atom's energy plus 0.3 eV as passable, it gave 4 of 5 reported outcomes (3 of them inferred with DFT's help), but not the only one that was blocked, Au at bilayer silica. For K on graphene it gave a binding 46% (0.46 eV) stronger, and a height just over 7% lower, than those on graphite, against marks of 25% and 7%. It met our marks on 6 bond lengths in graphene's holes (1.2% off on average; 4 are EXAFS fits of N-doped carbon powders) and on adatoms' sites and magnetism (5 of 6 right, but not Co's site).", "known_errors": "The search can miss a lower path or minimum. A second one, with other random starts and twice the effort, moved 5 of 58 random cases' barriers by over 0.1 eV: one down by 0.4 eV (53%), and four up by 8 to 14%. Another learned potential led DFT to a barrier over 0.1 eV lower in 2 of 27 (by 4 to 5%), and to such a deeper minimum in 1 of 28 (by 7% of its binding). Cells about twice as large moved 10 barriers by 0.05 eV on average (1.5% of their mean, but 45% of the smallest), and their binding energies by up to 7%, though the cases that depend most on the k-mesh weren't among them. In 4 cases VASP, on the same structures, differed by up to 0.02 eV in the barrier (at most 8%) and up to 0.13 eV in the binding energy (29% of that one).", "definitions": "A minimum counts if the guest has pulled none of the sheet's atoms from its place and lies within 3.1 Å of the defect's axis, or else only where no other was found. A landing is the lowest such one that an atom dropped from that side relaxed into, which can lie within the sheet, or at which the proposed paths stopped at over 2.1 Å from the middle on that side, if the way from there has the same top. A barrier is the path's top over that landing, so it leaves out the energy to get away again afterwards. The binding energy is the free atom's and the empty sheet's, less that of the deepest minimum that counts, which needn't lie on the path. A height is over the sheet's middle plane, as that lies about the atom. The solid metal is bcc Cs.", "empty_sheet": {"cell": "Mo27S52", "unstrained_lattice_constant_A": 3.172, "faces_are_alike": false, "widest_straight_channel_radius_to_the_nuclei_A": 1.65, "cell_moment_muB": {"r²SCAN+rVV10": 0.0, "HSE06+rVV10": 0.0, "rev-vdW-DF2": 0.0, "RPBE": 0.0}, "highest_filled_and_lowest_empty_level_from_the_upper_vacuum_eV": {"r²SCAN+rVV10": [-6.02, -4.98], "HSE06+rVV10": [-6.29, -4.82]}, "about": "This is the lowest form that was found from starts near the plain cut. One whose atoms have hopped to other sites could be lower.", "largest_move_as_the_opening_relaxed_A": 0.29}, "free_atom_moment_muB": {"r²SCAN+rVV10": 1.0, "HSE06+rVV10": 1.0, "rev-vdW-DF2": 1.0, "RPBE": 1.0}, "energies": {"barrier_from_above_eV": {"r²SCAN+rVV10": 11.84, "HSE06+rVV10": 10.91, "rev-vdW-DF2": 11.63, "RPBE": 12.13}, "barrier_from_below_eV": {"r²SCAN+rVV10": 11.54, "HSE06+rVV10": 10.57, "rev-vdW-DF2": 11.38, "RPBE": 11.94}, "binding_energy_eV": {"r²SCAN+rVV10": 3.31, "HSE06+rVV10": 3.37, "rev-vdW-DF2": 2.95, "RPBE": 2.46}, "top_over_the_free_atom_eV": {"r²SCAN+rVV10": 8.53, "HSE06+rVV10": 7.53, "rev-vdW-DF2": 8.68, "RPBE": 9.67}, "deepest_minimum_over_the_solid_metal_eV": {"r²SCAN+rVV10": -2.54}, "top_over_the_solid_metal_eV": {"r²SCAN+rVV10": 9.3}, "deepest_minimum_over_an_adatom_on_the_perfect_sheet_eV": {"r²SCAN+rVV10": -1.13, "HSE06+rVV10": -1.2, "rev-vdW-DF2": -1.11, "RPBE": -1.08}, "top_over_an_adatom_on_the_perfect_sheet_eV": {"r²SCAN+rVV10": 10.7, "HSE06+rVV10": 9.71, "rev-vdW-DF2": 10.53, "RPBE": 11.05}}, "agreement": {"barrier_from_above": "The 4 functionals span 1.22 eV (10% of r²SCAN+rVV10's value), and agree on the sign.", "binding_energy": "The 4 functionals span 0.91 eV (27% of r²SCAN+rVV10's value), and agree on the sign.", "top_over_the_free_atom": "The 4 functionals span 2.14 eV (25% of r²SCAN+rVV10's value), and agree on the sign."}, "rates": {"about": "log₁₀ of the passages a second of an atom at the upper landing, by Arrhenius's law with an assumed, and not calculated, attempt frequency of 10¹³ per second. It leaves out getting away on the far side, and the atom's leaving by easier ways.", "at_100_C": {"r²SCAN+rVV10": -146.9, "HSE06+rVV10": -134.4, "rev-vdW-DF2": -144.1, "RPBE": -150.8, "spread_in_decades": 16.5}, "at_400_C": {"r²SCAN+rVV10": -75.6, "HSE06+rVV10": -68.7, "rev-vdW-DF2": -74.1, "RPBE": -77.8, "spread_in_decades": 9.1}}, "landing_from_above": {"height_A": 3.72, "nearest_neighbours_A": {"S": [3.59, 3.62, 3.63, 3.67, 3.69], "Mo": [4.1, 4.12, 4.19]}, "guest_hirshfeld_moment_muB": 0.01, "guest_bader_charge_e": 0.88, "largest_move_of_a_sheet_atom_A": 0.08, "cell_moment_muB": {"r²SCAN+rVV10": 1.0, "HSE06+rVV10": 1.0, "rev-vdW-DF2": 1.0, "RPBE": 1.0}, "highest_filled_and_lowest_empty_level_from_the_upper_vacuum_eV": {"r²SCAN+rVV10": [-4.45, -4.01], "HSE06+rVV10": [-4.82, -3.87]}}, "landing_from_below": {"height_A": -4.41, "nearest_neighbours_A": {"S": [3.38, 3.39, 3.42]}, "guest_hirshfeld_moment_muB": 0.0, "guest_bader_charge_e": 0.9, "largest_move_of_a_sheet_atom_A": 0.07, "cell_moment_muB": {"r²SCAN+rVV10": 1.0, "HSE06+rVV10": 1.0, "rev-vdW-DF2": 1.0, "RPBE": 1.0}, "highest_filled_and_lowest_empty_level_from_the_upper_vacuum_eV": {"r²SCAN+rVV10": [-5.3, -4.91], "HSE06+rVV10": [-5.61, -4.81]}}, "top_of_the_path": {"height_A": -0.9, "nearest_neighbours_A": {"Mo": [2.64, 2.81, 2.85, 3.63, 3.64], "S": [2.66, 2.9, 2.94, 3.31, 3.38, 3.58]}, "guest_hirshfeld_moment_muB": 0.05, "guest_bader_charge_e": 0.6, "sheet_bonds_opened": ["Mo–S from 2.36 to 5.29 Å"], "sheet_bonds_made": ["Mo–S from 4.09 to 2.57 Å", "Mo–S from 4.00 to 2.48 Å"], "largest_move_of_a_sheet_atom_A": 1.59, "cell_moment_muB": {"r²SCAN+rVV10": 1.0, "HSE06+rVV10": 1.0, "rev-vdW-DF2": 1.0, "RPBE": 1.0}, "highest_filled_and_lowest_empty_level_from_the_upper_vacuum_eV": {"r²SCAN+rVV10": [-5.56, -5.08], "HSE06+rVV10": [-5.92, -4.93]}, "energy_of_bending_the_sheet_alone_eV": 8.34}, "path": {"about": "From above to below, in r²SCAN+rVV10, without the finer mesh. Energies count from the landing from above, and the images' include the smearing's entropy.", "steps": [{"minimum_eV": 0.0, "height_A": 3.72, "nearest_neighbours_A": {"S": [3.59, 3.62, 3.63, 3.67, 3.69], "Mo": [4.1, 4.12, 4.19]}}, {"hop": "climbed", "top_eV": 11.77, "images_height_A": [3.72, 3.16, 1.36, -0.9, -3.06, -4.2, -4.34, -4.4, -4.41], "images_eV": [0.0, 4.28, 8.82, 11.79, 8.02, 4.79, 0.37, 0.32, 0.3], "images_cell_moment_muB": [1.0, 1.0, 1.0, 1.0, 1.0, 1.0, 1.0, 1.0, 1.0]}, {"minimum_eV": 0.3, "height_A": -4.41, "nearest_neighbours_A": {"S": [3.38, 3.39, 3.42]}}], "crosses_this_far_from_the_axis_A": 1.8, "higher_paths_tops_eV": [11.97]}, "structures": {"about": "Cartesian positions in Å, from r²SCAN+rVV10, of the guest and of 24 of the sheet's atoms about its way.", "cell": [[14.276, 8.242, 0.0], [-14.276, 8.242, 0.0], [0.0, 0.0, 17.0]], "empty": ["Mo 2.29 -0.49 -0.14", "S 3.82 -1.36 1.50", "S 3.97 -1.36 -1.61", "S -3.85 1.38 1.53", "S -3.96 1.39 -1.58", "Mo -0.72 -0.41 -0.17", "S 0.77 -1.40 -1.71", "Mo -2.32 2.27 -0.09", "S -0.82 1.36 -1.71", "S -2.33 4.05 1.52", "S -2.41 4.12 -1.60", "Mo 0.72 2.22 -0.14", "S 2.13 1.23 1.49", "S 2.38 1.37 -1.64", "Mo -0.80 5.00 -0.04", "S 0.73 3.99 1.50", "S 0.81 4.11 -1.61", "Mo 3.91 2.26 0.03", "Mo 2.36 5.00 0.02", "Mo -2.32 -3.16 -0.01", "Mo 0.80 -3.15 -0.09", "Mo -3.89 -0.43 -0.01", "S -2.17 -1.25 1.49", "S -2.34 -1.35 -1.62"], "landing_from_above": ["Cs -0.81 1.49 3.57", "Mo 2.31 -0.49 -0.15", "S 3.83 -1.37 1.49", "S 3.98 -1.37 -1.61", "S -3.86 1.38 1.53", "S -4.00 1.37 -1.60", "Mo -0.72 -0.39 -0.17", "S 0.77 -1.38 -1.71", "Mo -2.38 2.27 -0.14", "S -0.83 1.38 -1.73", "S -2.34 4.04 1.50", "S -2.40 4.15 -1.61", "Mo 0.77 2.17 -0.18", "S 2.16 1.22 1.50", "S 2.41 1.36 -1.66", "Mo -0.80 5.01 -0.04", "S 0.74 3.96 1.47", "S 0.80 4.12 -1.61", "Mo 3.92 2.25 0.02", "Mo 2.37 5.00 0.01", "Mo -2.32 -3.15 0.00", "Mo 0.81 -3.13 -0.08", "Mo -3.91 -0.43 -0.01", "S -2.17 -1.24 1.50", "S -2.35 -1.34 -1.62"], "landing_from_below": ["Cs -0.81 -0.47 -4.53", "Mo 2.32 -0.44 -0.16", "S 3.83 -1.35 1.49", "S 3.98 -1.37 -1.61", "S -3.86 1.37 1.54", "S -3.97 1.39 -1.58", "Mo -0.76 -0.43 -0.16", "S 0.79 -1.38 -1.68", "Mo -2.34 2.25 -0.09", "S -0.81 1.38 -1.69", "S -2.33 4.03 1.52", "S -2.40 4.12 -1.59", "Mo 0.78 2.22 -0.16", "S 2.19 1.26 1.50", "S 2.41 1.39 -1.67", "Mo -0.80 5.00 -0.03", "S 0.75 3.98 1.48", "S 0.81 4.13 -1.61", "Mo 3.93 2.27 0.00", "Mo 2.37 5.01 0.01", "Mo -2.33 -3.17 -0.01", "Mo 0.78 -3.14 -0.08", "Mo -3.91 -0.43 -0.01", "S -2.20 -1.27 1.51", "S -2.37 -1.36 -1.62"], "top_of_the_path": ["Cs 0.03 1.84 -1.18", "Mo 2.51 -0.62 -0.14", "S 3.95 -1.43 1.58", "S 4.16 -1.44 -1.58", "S -3.89 1.26 1.30", "S -4.47 1.22 -1.83", "Mo -1.25 -0.66 -0.74", "S 0.84 -1.32 -1.76", "Mo -2.71 2.03 -0.61", "S -1.90 0.80 -2.68", "S -2.26 3.76 1.19", "S -2.33 4.18 -1.77", "Mo 2.07 3.04 -0.02", "S 2.35 1.17 1.47", "S 2.85 1.28 -1.62", "Mo -0.78 5.21 -0.08", "S 0.76 4.29 1.54", "S 0.97 4.60 -1.59", "Mo 4.32 2.03 0.13", "Mo 2.38 5.50 0.14", "Mo -2.46 -3.23 -0.06", "Mo 0.83 -3.07 -0.14", "Mo -4.16 -0.57 -0.19", "S -2.33 -1.23 1.25", "S -2.84 -1.73 -1.91"]}, "run_times": ["relaxation with r²SCAN+rVV10 in our DFT code (3 atoms): 6 s on 8 vCPUs (AMD EPYC).", "starting structures, relaxed by the learned potential PET-MAD-S 1.6 (79 atoms): 52 s on 4 vCPUs (AMD EPYC).", "r²SCAN+rVV10 relaxations in our DFT code, with searches for lower electronic states, 28 runs (79 to 80 atoms): 93 to 1,061 s each on 16 vCPUs (AMD EPYC, Intel Xeon).", "a search for resting places and paths, by the learned potential PET-MAD-S 1.6 (80 atoms): 1,068 s on 8 vCPUs (Intel Xeon).", "r²SCAN+rVV10 climbing elastic band in our DFT code, with a search for lower electronic states at its top, 3 runs (80 atoms): 2,246 to 5,850 s each on 16 vCPUs (AMD EPYC, Intel Xeon).", "single points in our DFT code, with searches for lower electronic states, by r²SCAN+rVV10, rev-vdW-DF2, RPBE, 5 runs (1 to 80 atoms): 65 to 1,903 s each on 16 vCPUs (AMD EPYC, Intel Xeon).", "HSE06+rVV10 single point in our DFT code, started from r²SCAN+rVV10's, with searches for lower electronic states, 3 runs (80 atoms): 40 to 87 s each on one H100.", "single points in our DFT code, with searches for lower electronic states, by r²SCAN+rVV10 (79 atoms): 453 s on 16 vCPUs (AMD EPYC).", "HSE06+rVV10 single point in our DFT code, started from r²SCAN+rVV10's, with searches for lower electronic states, 2 runs (1 to 79 atoms): 26 to 31 s each on one H200.", "r²SCAN+rVV10 relaxation of the solid metal in our DFT code (1 atoms): 25 s on 8 vCPUs (Intel Xeon)."]}